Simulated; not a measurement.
{"formula": "Zn(NO3)2·2H2O", "space_group": "P2_1/c", "property": "dielectric response", "method": {"name": "r²SCAN perturbation theory for the field, and r²SCAN+rVV10 finite displacements for the vibrations, at 0 K", "program": "dft"}, "notes": ["Harmonic stretches of bonds to H lie several per cent above the real ones.", "Any group that turns in the real crystal, and would add to the static permittivity, is held here in one orientation.", "The indices and the reflectance, at normal incidence, hold well below the gap and above the vibrations, and the polarisability is by Clausius and Mossotti's relation. A single permittivity is a mean over directions, and the single index and the reflectance follow from the mean electronic permittivity. The principal indices are listed lowest first, and the birefringence is their spread.", "Tensors have x along a and y in the plane of a and b, and a Born tensor is that of the atom at its site's listed position, with a row for each direction of the field. An element's sites are numbered in the structure's order.", "The listed frequencies are harmonic, at Γ and transverse, with each degenerate set given once. Stability away from Γ wasn't calculated.", "The remaining notes are on the crystal's structure and ground state.", "The gap in r²SCAN+rVV10 is typically 20 to 30% too narrow, by our tests."], "values": {"static_permittivity": 5.76, "electronic_permittivity": 2.55, "ionic_permittivity": 3.21, "refractive_index": 1.6, "principal_refractive_indices": [1.511, 1.599, 1.673], "birefringence": 0.161, "reflectance_below_the_gap": 0.053, "electronic_polarisability_Å3_per_formula_unit": 11.2, "static_permittivity_tensor": [[6.49, 0, -0.45], [0, 4.57, 0], [-0.45, 0, 6.22]], "electronic_permittivity_tensor": [[2.79, 0, -0.04], [0, 2.28, 0], [-0.04, 0, 2.56]], "born_charges_e": [{"site": "Zn", "mean": 2.38, "tensor": [[2.13, 0.17, -0.34], [0.24, 2.43, -0.17], [0.21, 0.35, 2.57]]}, {"site": "N", "mean": 2.0, "tensor": [[2.89, -0.14, -0.08], [0.06, 1.02, -1.15], [-0.39, -1.11, 2.1]]}, {"site": "H1", "mean": 0.54, "tensor": [[0.67, 0.07, 0.23], [0.11, 0.41, 0.06], [0.21, -0.01, 0.53]]}, {"site": "H2", "mean": 0.63, "tensor": [[1.04, -0.05, -0.04], [0.13, 0.38, 0.07], [-0.22, 0.01, 0.47]]}, {"site": "O1", "mean": -1.16, "tensor": [[-1.78, -0.2, 0.53], [-0.24, -0.53, 0.4], [0.51, 0.3, -1.16]]}, {"site": "O2", "mean": -1.04, "tensor": [[-1.3, -0.05, -0.12], [-0.13, -0.96, -0.04], [-0.02, 0.01, -0.85]]}, {"site": "O3", "mean": -1.22, "tensor": [[-1.06, -0.13, 0.06], [-0.04, -1.02, -0.77], [0.1, -0.86, -1.57]]}, {"site": "O4", "mean": -0.94, "tensor": [[-1.52, 0.34, -0.41], [0.3, -0.51, 0.37], [-0.29, 0.3, -0.79]]}], "infrared_active_frequencies_cm-1": [91, 96, 97, 124, 124, 132, 153, 154, 163, 165, 173, 174, 190, 210, 226, 246, 258, 282, 288, 412, 413, 439, 441, 718, 725, 739, 746, 748, 751, 770, 771, 800, 805, 1069, 1071, 1283, 1324, 1474, 1483, 1608, 1662, 3504, 3506, 3620, 3625], "permittivity_that_each_adds": [0.04, 0.0, 0.32, 0.48, 0.06, 0.07, 0.36, 0.17, 0.04, 0.06, 0.05, 0.03, 0.04, 0.0, 0.14, 0.08, 0.22, 0.11, 0.0, 0.07, 0.18, 0.0, 0.09, 0.11, 0.12, 0.02, 0.0, 0.0, 0.02, 0.02, 0.01, 0.0, 0.0, 0.01, 0.0, 0.15, 0.02, 0.08, 0.01, 0.01, 0.0, 0.0, 0.02, 0.01, 0.0], "other_optical_frequencies_cm-1": [85, 96, 107, 126, 130, 140, 143, 172, 178, 206, 209, 212, 217, 242, 257, 265, 372, 392, 429, 429, 723, 736, 744, 751, 753, 756, 788, 790, 804, 816, 1067, 1071, 1289, 1339, 1472, 1502, 1628, 1639, 3497, 3498, 3618, 3625], "highest_polar_longitudinal_frequency_cm-1": 3639}, "structure": {"cell": {"a": 5.576, "b": 5.899, "c": 8.421, "beta": 89.32}, "sites": [["Zn", "2a", 0, 0, 0], ["N", "4e", 0.2541, 0.148, 0.6979], ["H", "4e", 0.2056, 0.6665, 0.892], ["H", "4e", 0.4118, 0.7197, 0.4837], ["O", "4e", 0.0486, 0.1111, 0.7577], ["O", "4e", 0.2406, 0.7552, 0.4908], ["O", "4e", 0.266, 0.2364, 0.07], ["O", "4e", 0.4365, 0.0764, 0.7584]], "relaxed_in": "r²SCAN+rVV10", "starting_structure": "a measured one from the Crystallography Open Database"}, "ground_state": {"method": "r²SCAN+rVV10", "program": "dft", "energy_above_hull_meV_per_atom": 0, "magnetic_order": "none"}, "notes_on_the_results": {"notes": ["Light that passes straight through the layers has indices of 1.511 and 1.600, which differ by 0.089.", "For a field straight across the layers the static permittivity is 6.50. Of the 3.21 that the ions add to the mean permittivity, 0.48 comes from the vibration at 124 cm⁻¹ (kinetic energy 49% O and 46% Zn), 0.36 from that at 153 cm⁻¹ (49% O and 40% Zn) and 0.32 from that at 97 cm⁻¹ (58% Zn and 36% O). The polar vibrations' mean frequency, weighted by what each adds and taken over inverse squares, is 167 cm⁻¹.", "The lowest optical vibration's kinetic energy is 80% O and 20% N, and the highest one's 94% H.", "The structure's symmetry forbids piezoelectricity.", "The remaining notes are on the crystal's structure and ground state.", "Its volume ends 6% smaller than in the measured structure from which it began. The calculation leaves out thermal and zero-point expansion."], "on_the_method": {"known_error": "In our tests against measurements, in r²SCAN, electronic permittivities of main-group and closed-shell compounds were typically 4% too high (65 crystals), and static ones under 20 were 4% off (85, mostly measured at room temperature), but no tested crystal was molecular or hydrogen-bonded."}}, "run_times": {"this_property": ["r²SCAN+rVV10 finite-difference Γ-point phonons with their ground state (30 atoms, 36 k-points): 2.5 min on 16 vCPUs (AMD EPYC).", "r²SCAN DFPT permittivity and Born charges with their ground state (30 atoms, 36 k-points, further k-points of its own for the field's response): 10 s on 16 vCPUs (Intel Xeon).", "Together these used 43 vCPU-minutes."]}}